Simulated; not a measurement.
{"material": "amorphous Ta₅₁Ni₄₉", "nominal_atomic_percent": {"Ni": 49.0, "Ta": 51.0}, "how_its_cells_were_made": "The learned potential PET-MAD-S 1.6 cooled 6 melts of about 100 atoms (starting temperature 2100 to 2500 K) at 17 to 20 K/ps, with its pressure corrected to DFT's, to 45% of their starting temperature, and then to 300 K in a few ps. VASP, in r²SCAN at one k-point, without spin, then relaxed each glass's atoms and volume at 0 K. So fast a quench leaves more disorder than a real glass has, and the composition may really crystallise or unmix.", "cell": "Number 2 of 6. One cell's values scatter about the glass's.", "atoms_in_the_cell": {"Ni": 50, "Ta": 52}, "structure": {"method": "A learned potential's quench, relaxed in r²SCAN by VASP.", "cubic_cell_side_angstrom": 11.383, "positions_angstrom": {"Ni": [[9.86, 2.71, 6.18], [4.21, 4.25, 3.62], [1.03, 7.21, 1.58], [0.05, 6.36, 5.53], [0.24, 6.85, 8.05], [5.98, 8.93, 3.54], [10.65, 6.13, 3.12], [0.81, 4.79, 1.62], [0.06, 10.34, 8.78], [4.38, 1.73, 2.9], [11.0, 3.66, 11.16], [10.69, 4.66, 7.07], [5.64, 11.24, 9.88], [0.67, 1.2, 0.62], [6.92, 10.0, 1.55], [9.61, 7.86, 4.56], [2.32, 3.37, 5.21], [0.62, 8.08, 3.91], [3.18, 4.9, 9.27], [4.91, 2.83, 5.37], [1.18, 5.83, 10.68], [1.88, 0.72, 2.8], [6.76, 3.35, 0.45], [0.83, 4.04, 9.0], [5.94, 5.31, 1.94], [0.04, 4.03, 4.38], [3.22, 0.63, 9.31], [9.06, 9.51, 6.42], [8.09, 1.22, 7.46], [9.36, 2.55, 3.79], [3.93, 5.01, 5.92], [6.37, 9.0, 10.42], [8.04, 0.97, 2.5], [2.42, 7.1, 8.78], [7.88, 11.08, 11.03], [9.55, 0.62, 9.45], [4.98, 4.94, 11.07], [8.68, 3.9, 10.52], [9.72, 8.47, 8.72], [10.62, 10.23, 4.74], [2.61, 7.93, 11.31], [5.72, 9.29, 7.98], [7.0, 10.68, 6.25], [0.79, 2.48, 7.11], [11.13, 2.66, 2.22], [1.72, 10.54, 10.46], [10.11, 2.82, 8.72], [5.95, 2.74, 7.55], [4.44, 3.36, 1.28], [8.92, 0.51, 5.04]], "Ta": [[1.87, 5.77, 3.87], [3.29, 5.75, 1.33], [10.34, 8.69, 2.09], [7.31, 5.82, 11.16], [0.23, 8.17, 10.43], [8.29, 9.87, 3.7], [0.36, 1.54, 4.76], [6.05, 0.93, 0.95], [7.94, 6.89, 2.68], [4.88, 6.64, 4.09], [4.68, 7.22, 10.04], [9.07, 4.95, 4.75], [6.51, 5.28, 5.84], [0.74, 1.41, 9.5], [4.44, 9.69, 5.55], [4.19, 10.61, 2.68], [6.51, 3.18, 3.06], [4.64, 7.09, 7.16], [1.71, 10.18, 4.43], [3.12, 8.16, 2.84], [3.15, 1.01, 0.53], [10.4, 0.4, 7.09], [2.18, 3.5, 11.09], [2.21, 3.11, 2.65], [8.57, 8.3, 11.27], [9.97, 5.71, 9.43], [7.38, 1.93, 9.65], [8.91, 4.16, 1.91], [10.43, 10.56, 11.24], [0.05, 8.88, 6.67], [5.07, 0.43, 7.49], [6.12, 0.42, 4.27], [4.75, 2.52, 10.2], [1.76, 5.16, 6.97], [7.95, 10.2, 8.7], [9.28, 6.83, 6.79], [7.25, 7.09, 8.53], [3.22, 9.4, 8.67], [1.49, 9.95, 1.41], [7.43, 2.54, 5.53], [3.22, 2.73, 7.64], [10.23, 6.17, 0.71], [8.23, 4.23, 7.75], [1.93, 11.22, 7.06], [5.59, 7.83, 1.34], [4.16, 9.88, 0.01], [3.36, 0.97, 5.04], [9.38, 1.79, 0.42], [10.57, 0.17, 2.56], [2.4, 7.82, 5.97], [6.98, 8.13, 5.76], [5.54, 4.82, 8.61]]}}, "density": {"method": "The volume that VASP's r²SCAN gave after the learned potential's quench.", "known_error": "Against 31 measured amorphous metals it was 3% high on average, and its root-mean-square error in a change was 9%.", "g_per_cm3": 13.9}, "resistivity": {"method": "Calculated by the Kubo–Greenwood formula, in r²SCAN without spin, by our plane-wave PAW DFT code, at 500 eV on a shifted 3×3×3 mesh. The formula's delta function is broadened to a half-width of 0.1 eV at 1/e of its height. The conductivity is averaged over the axes. The structure is VASP's relaxed one, with no thermal motion, so the temperature enters only by the Fermi function. Spin–orbit coupling, localisation beyond the cell, and a real sample's impurities, voids and surfaces are left out.", "known_error": "It narrowly missed our bar on 93 measured amorphous metals with under 40% of Mn, Fe and Co. It was about 10% low on average, and the root-mean-square error of the logarithm was 26% (32% among films), against 53% for one constant. By a split made afterwards, the 71 that are based on transition metals give 21% against 28%, with 83% of clearly different pairs in the right order, where our bar is 85%. All ten that measure over 300 µΩ cm came out at 0.4 to 0.7 of that. Only one of the 93 held nitrogen, and none was a boride or phosphide of an early transition metal.", "at_300_k_microohm_cm": 152.0, "at_other_broadenings_microohm_cm": {"0.05 eV": 151.0, "0.2 eV": 153.0, "0.4 eV": 149.0}, "notes_on_the_results": {"cautions": ["Among the checked alloys that were calculated at 100 to 200 µΩ cm, one constant did as well as this method (22%), so a small difference from another such alloy may not be real."]}}, "density_of_states": {"method": "Our sums over the same levels, in r²SCAN without spin, by our plane-wave PAW DFT code, each broadened by exp(−x²/s²) with s = 0.15 eV, and counting both spins.", "known_error": "It wasn't checked against measurements. A measured Sommerfeld coefficient is larger than the bare one, by the electrons' coupling to vibrations and spins.", "at_the_fermi_level_per_ev_and_atom": 0.81}, "run_times": ["r²SCAN ground state and Kubo–Greenwood sums in our DFT code (102 atoms): 310 s on 16 vCPUs (AMD EPYC)."]}